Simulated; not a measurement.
{"formula": "Au4InSb", "space_group": "P2/c", "property": "relaxed structure and formation energy", "method": {"name": "r²SCAN", "program": "dft", "known_error": "On alloys and other crystals with few anions or none in our tests, it missed measured formation enthalpies by 0.05 eV per atom and volumes by 1.5% on average. Its competing phases and elements may have used any of our builds. Put on one zero, their energies agreed within 0.13 meV per atom in nine of ten, but about one magnetic run in fifty ended in another state."}, "notes": ["A learned potential took the relaxation's first steps, and DFT finished it. No distortion of lower symmetry was looked for, except any that an order of spins or orbitals brings, so the crystal may be unstable against one.", "The values with spin–orbit coupling rest on a further run, with no atom moved. All the others leave it out.", "The hull is built from a list of measured and predicted phases of these elements, in the same method. Most of those were relaxed by a learned potential and then loosely by DFT, which in a few left the potential's cell as it was.", "In our tests the cohesive energies of 22 transition metals missed by 0.4 eV per atom on average, and a compound carries its elements' errors in proportion.", "The states at the Fermi level are averaged over about 0.1 eV.", "A label such as Au1 counts that element's sites, in the structure's order.", "The formation energy is relative to fcc Au, tetragonal In and rhombohedral Sb.", "Our list of phases has no other structure of this formula, so none was compared."], "values": {"formation_energy_eV_per_atom": -0.052, "energy_above_hull_meV_per_atom": 60, "cohesive_energy_eV_per_atom": 3.16, "band_gap_eV": 0.0, "states_at_fermi_level_per_eV_per_atom": 0.34, "unenhanced_sommerfeld_coefficient_mJ_per_K2_per_mol_of_atoms": 0.81, "density_g_per_cm3": 13.24, "volume_Å3_per_atom": 21.41, "magnetic_order": "none", "formation_energy_with_spin_orbit_eV_per_atom": -0.048, "band_gap_with_spin_orbit_eV": 0.0, "states_at_fermi_level_with_spin_orbit_per_eV_per_atom": 0.34, "dimensions_of_bonding": 3, "is_polar": false, "nearest_neighbours_Å": {"Au–Au": 2.79, "Au–In": 2.79, "Au–Sb": 2.83}, "neighbours": {"Au1": "5 Au at 2.79 to 3.04 Å, 2 Sb at 2.83 and 2.89 Å and 2 In at 2.92 and 2.97 Å", "Au2": "2 In at 2.79 and 2.81 Å, 5 Au at 2.85 to 3.12 Å and 2 Sb at 2.87 and 3.09 Å", "In": "8 Au at 2.79 to 2.97 Å", "Sb": "8 Au at 2.83 to 3.09 Å"}, "shortest_distances_of_other_pairs_Å": {"Sb–Sb": 3.6, "In–In": 3.62}, "lowest_mixture_of_other_formulas": [{"formula": "Au2InSb", "space_group": "P-6m2", "share_of_atoms": 0.667, "formation_energy_eV_per_atom": -0.167, "structure_is_by_analogy": true}, {"formula": "Au", "share_of_atoms": 0.333}], "energy_above_that_mixture_meV_per_atom": 60}, "structure": {"cell": {"a": 7.04, "b": 6.63, "c": 5.627, "beta": 101.94}, "sites": [["Au", "4g", 0.1816, 0.0471, 0.4512], ["Au", "4g", 0.3081, 0.4674, 0.5523], ["In", "2e", 0, 0.6713, 0.25], ["Sb", "2f", 0.5, 0.1697, 0.25]], "relaxed_in": "r²SCAN", "before_relaxation": {"source": "a calculated one from the Alexandria database", "space_group": "P2/c", "cell": {"a": 7.184, "b": 6.617, "c": 5.706, "beta": 103.32}, "sites": [["Au", "4g", 0.1798, 0.0447, 0.4471], ["Au", "4g", 0.3138, 0.4595, 0.5573], ["In", "2e", 0, 0.663, 0.25], ["Sb", "2f", 0.5, 0.162, 0.25]]}}, "notes_on_the_results": {"notes": ["No lower state came from starting with parallel or opposed spins."]}, "run_times": {"relaxation_and_ground_state": ["The learned potential PET-MAD, first guess at the structure, which DFT may not use (12 atoms): 17 s on 4 vCPUs (AMD EPYC).", "r²SCAN single point, 4 runs (12 atoms): from 22 s (120 k-points, light settings) to 30 s (160 k-points, light settings) on 4 vCPUs (Intel Xeon), summing to 1.8 min.", "r²SCAN single point, 9 runs: from 12 s (12 atoms, 120 k-points, spin-polarised, light settings) to 57 s (24 atoms, 60 k-points, spin-polarised, light settings) on 16 vCPUs (Intel Xeon), summing to 4.2 min.", "r²SCAN relaxation, 2 runs (12 atoms): 27 s (350 k-points, 5 steps) and 28 s (144 k-points, 8 steps) on 16 vCPUs (Intel Xeon).", "r²SCAN single point with band energies (12 atoms, 160 k-points, bands at 256 k-points): 31 s on 16 vCPUs (Intel Xeon).", "r²SCAN single point with density of states (12 atoms, 80 k-points, 640-point k-mesh for the density of states): 25 s on 16 vCPUs (Intel Xeon).", "r²SCAN+SOC single point with density of states (12 atoms, 80 k-points, 640-point k-mesh for the density of states): 3.5 min on 16 vCPUs (Intel Xeon).", "Together these used 2.7 vCPU-hours."]}}